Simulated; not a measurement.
{"film": "amorphous Na₂Si₂O₅", "guest": "W", "method": "Plane-wave PAW DFT in our DFT code, at Γ, in fixed periodic cells with one added atom of the guest. Many starts were proposed by a learned potential, and r²SCAN found every structure here, with a cutoff of 330 eV, coarse grids and a held total spin. Energies are single points at those structures, with a free spin and the program's search for lower electronic states, in r²SCAN, r²SCAN+rVV10 and PBEsol at 570 eV, and in HSE06 and DD-PBE0 at 510 eV. (The cutoffs are smooth, and the program's warnings quote their upper ends, 10% higher.) Another method may prefer another site, spin or path than r²SCAN's. DD-PBE0 is PBE0 with 1/ε∞ of exact exchange, here 0.44. A full shell with a wide gap was tested for a magnetic state only in r²SCAN. There is no spin–orbit coupling, and no thermal or zero-point term. A cell's highest filled and lowest empty Kohn–Sham levels are given where they lie at the guest, shifted for its images, which can put them outside the gap.", "cells": "The film is modelled by 6 periodic cells, with no surface, which were chosen from 8 for a low energy, a wide gap and few dangling bonds. First the learned potential PET-MAD-S 1.6 quenched them from the melt at a median rate of about 70 K/ps, with springs to keep hot anions from pairing. r²SCAN, in an earlier build of our DFT code, then aged each by keeping whichever of over 100 local disturbances lowered it, and r²SCAN+rVV10 relaxed it to zero stress. This record uses 2 of them.", "check_against_measurements": "We found no measured energy of solution or charge level to check these against. Ten ions' bonds in silica, two silicate glasses and As₂Se₃ were a mean of 3.7% from those in X-ray absorption, and mostly too long, which missed our mark of 3%. The measured ions have compensating charges nearby, which these lack, and six are in a glass of another composition.", "known_errors": "Cells scatter by a median 0.14 eV, and in 10 trials another seed's first search moved the stablest energy by a mean of 0.15 eV (each about 6% of a typical one), and at worst by 0.65 eV. In cells four times as large, 9 energies at charge +1 moved by a mean of 0.02 eV (about 1%), 16 at +2 by 0.10 eV (2%), and 10 at higher charges by 0.25 eV (5%), and at worst by 0.53 eV. About a tenth of charged sites have a potential that is centred away from the guest, and can be further off. VASP's r²SCAN, at the same structures, differed from 21 energies of solution by a mean of 0.04 eV (1.5%). A search twice as hard found a site over 0.1 eV lower for 16 of 81 charges, and ended that much higher for 3. Real films have rarer and deeper sites, and other defects, than a few small cells do, and their density may differ.", "film_alone": {"atoms_in_a_cell": {"Na": 24, "O": 60, "Si": 24}, "density_g_per_cm3": 2.49, "r²SCAN_permittivity_at_Γ_as_a_median_of_three_cells": {"static": 5.92, "optical": 2.27}, "gap_at_Γ_eV": {"r²SCAN": 4.28, "r²SCAN+rVV10": 4.16, "PBEsol": 3.69, "HSE06": 5.36, "DD-PBE0": 8.0}}, "definitions": "An energy of solution is that of moving one atom from its own crystal (bcc W, relaxed in each semilocal method on a dense mesh), or from the vacuum, to the lowest site found in a cell. Any electrons go to or from the middle of that method's gap. A real contact sets another Fermi level, and each eV higher adds the charge × 1 eV, so a negative energy needn't mean that the metal dissolves. A charge is the whole cell's, and needn't be the guest's oxidation state. Its images are corrected by Kumagai and Oba's scheme. Charges from 0 to +3 were tried. A learned potential relaxed over 100 starts in a cell, in its voids and its bonds, and at each charge r²SCAN relaxed the lowest few and some others. In cell 1 r²SCAN also started from low sites found there for Ru and Ti. In cell 2 r²SCAN also started from low sites found there for Co and Zn. The guest replaces no atom, so a slow reaction with the film could end lower. A charge has values only if r²SCAN leaves no loose electron, hole or spin in the film in at least half of the cells, though the film's own bonds may take up or give a pair of electrons. A level under 0 or over the gap lies in a band. Two of the film's atoms count as bonded up to 0.33 Å over their covalent radii's sum, unless both are Si, Ge, B or P and they share two or more N, O or C neighbours. A bond is listed as broken or made only if their distance also changes by over 0.5 Å, and a metal's contacts with metals, Si or Ge aren't listed.", "stablest_charge_at_mid-gap": {"r²SCAN": "+2", "r²SCAN+rVV10": "+2", "PBEsol": "+2", "HSE06": "+3", "DD-PBE0": "+3"}, "its_mean_energy_of_solution_eV": {"from_its_crystal": {"PBEsol": 3.25}, "from_the_free_atom": {"r²SCAN": -4.99, "r²SCAN+rVV10": -5.53, "PBEsol": -5.9, "HSE06": -5.4, "DD-PBE0": -6.09}}, "references'_moments_μB": {"the_free_atom": 6.0}, "mean_charge_levels_over_the_valence_edge_eV": {"r²SCAN": {"+3/+2": 2.0, "+2/0": 2.58}, "r²SCAN+rVV10": {"+3/+2": 1.99, "+2/0": 2.57}, "PBEsol": {"+3/+2": 1.78, "+2/0": 2.1}, "HSE06": {"+3/+2": 2.89, "+2/0": 3.45}, "DD-PBE0": {"+3/+2": 4.58, "+2/0": 5.23}}, "methods_agree_on": {"the_stablest_charge": false, "the_sign_from_its_crystal": true, "the_sign_from_the_free_atom": true}, "by_charge": {"0": {"mean_from_its_crystal_eV": {"r²SCAN": 3.81, "r²SCAN+rVV10": 3.8, "PBEsol": 3.76}, "mean_from_the_free_atom_eV": {"r²SCAN": -4.11, "r²SCAN+rVV10": -4.56, "PBEsol": -5.38, "HSE06": -3.66, "DD-PBE0": -3.05}, "r²SCAN_lowest_sites": {"cell 1": {"from_its_crystal_eV": 3.63, "film's_bonds_changed": {"broken": {"Na–O": 14, "Si–O": 2}, "made": {"Na–O": 12}}, "neighbours_Å": "O 1.75, O 1.97, O 2.32, Si 2.47, Si 2.55", "guest's_Bader_charge_e": 1.33, "cell's_moment_μB": 0, "highest_filled_level": {"over_the_film's_valence_edge_eV": 2.39, "share_on_the_guest": 0.63}, "lowest_empty_level": {"over_the_film's_valence_edge_eV": 4.48, "share_on_the_guest": 0.3}, "atoms_within_3.6_Å_of_the_guest_xyz": "O -0.94 -0.65 -1.33; O 1.73 0.49 0.81; O 0.60 -2.12 0.74; Si -1.75 0.35 1.70; Si 0.39 2.14 -1.33; Na -1.43 -2.74 -0.46; Si 2.19 2.10 0.76; Na -2.59 1.15 -1.62; O -0.93 0.62 3.06; O 2.00 2.51 -0.87; O 0.55 1.69 -2.97; O -2.81 -0.94 1.82; Na 1.47 0.22 3.26"}, "cell 2": {"from_its_crystal_eV": 3.99, "film's_bonds_changed": {"broken": {"Na–O": 5, "Si–O": 3}, "made": {"Na–O": 4, "Si–O": 1}}, "neighbours_Å": "O 1.73, O 2.17, O 2.20, Si 2.45, Si 2.50, O 2.51, Na 2.97", "guest's_Bader_charge_e": 1.45, "cell's_moment_μB": 0, "highest_filled_level": {"over_the_film's_valence_edge_eV": 2.71, "share_on_the_guest": 0.61}}}}, "+1": {"mean_from_its_crystal_eV": {"r²SCAN": 3.69, "r²SCAN+rVV10": 3.63, "PBEsol": 3.96}, "mean_from_the_free_atom_eV": {"r²SCAN": -4.23, "r²SCAN+rVV10": -4.72, "PBEsol": -5.19, "HSE06": -4.08, "DD-PBE0": -4.03}, "r²SCAN_lowest_sites": {"cell 1": {"from_its_crystal_eV": 3.54, "charge_correction_in_that_eV": 0.29, "film's_bonds_changed": {"broken": {"Na–O": 13, "Si–O": 2}, "made": {"Na–O": 13}}, "neighbours_Å": "O 1.74, O 1.96, O 2.15, Si 2.54, Si 2.65", "guest's_Bader_charge_e": 1.58, "cell's_moment_μB": 1.0, "guest's_Hirshfeld_moment_μB": 0.78, "highest_filled_level": {"over_the_film's_valence_edge_eV": 0.39, "share_on_the_guest": 0.56}, "lowest_empty_level": {"over_the_film's_valence_edge_eV": 2.2, "share_on_the_guest": 0.63}, "atoms_within_3.6_Å_of_the_guest_xyz": "O -1.00 -0.53 -1.32; O 1.74 0.55 0.73; O 0.59 -1.96 0.65; Si -1.80 0.45 1.73; Si 0.43 2.18 -1.44; Si 2.20 2.17 0.66; Na -1.45 -2.76 -0.67; O -0.92 0.70 3.04; O 2.02 2.53 -0.98; O -2.78 -0.87 1.75; Na -2.61 1.27 -1.76; O 0.53 1.72 -3.06"}, "cell 2": {"from_its_crystal_eV": 3.84, "charge_correction_in_that_eV": 0.23, "film's_bonds_changed": {"broken": {"Na–O": 10, "Si–O": 2}, "made": {"Na–O": 7, "Si–O": 1}}, "neighbours_Å": "O 1.96, O 2.05, O 2.15, O 2.24, Si 2.48", "guest's_Bader_charge_e": 1.48, "cell's_moment_μB": 3.0, "guest's_Hirshfeld_moment_μB": 2.29, "highest_filled_level": {"over_the_film's_valence_edge_eV": 2.09, "share_on_the_guest": 0.64}, "atoms_within_3.6_Å_of_the_guest_xyz": "O 1.07 -1.44 -0.80; O -1.17 1.46 -0.84; O -0.95 0.70 1.80; O -1.85 -1.11 -0.60; Si 1.53 1.87 -0.58; Na -3.04 0.73 0.32; Si -0.99 3.00 -0.39; Na -0.51 -3.10 -0.59; O 0.60 3.18 0.08; Si -0.92 -0.15 3.16; Si 1.75 -1.78 -2.22; O 1.58 2.08 -2.17; Si -2.51 -1.30 -2.05"}}}, "+2": {"mean_from_its_crystal_eV": {"PBEsol": 3.25}, "mean_from_the_free_atom_eV": {"r²SCAN": -4.99, "r²SCAN+rVV10": -5.53, "PBEsol": -5.9, "HSE06": -5.19, "DD-PBE0": -5.51}, "r²SCAN_lowest_sites": {"cell 1": {"from_its_crystal_eV": 2.92, "charge_correction_in_that_eV": 0.98, "film's_bonds_changed": {"broken": {"Na–O": 12, "Si–O": 2}, "made": {"Na–O": 16, "Si–O": 1}}, "neighbours_Å": "O 1.81, O 2.02, O 2.04, O 2.35, Si 2.50", "guest's_Bader_charge_e": 1.74, "cell's_moment_μB": 2.0, "guest's_Hirshfeld_moment_μB": 1.43, "highest_filled_level": {"over_the_film's_valence_edge_eV": 1.95, "share_on_the_guest": 0.55}, "atoms_within_3.6_Å_of_the_guest_xyz": "O -0.11 1.45 1.07; O -1.98 -0.37 -0.23; O 2.04 -0.05 -0.13; O 0.02 -2.34 0.23; Si 0.14 1.63 -1.88; Si 2.63 1.35 -0.73; Si -2.80 -0.14 1.18; Na 0.61 0.15 3.04; O -1.95 -0.16 2.50; O 1.82 1.73 -2.12; Na -1.75 2.98 0.15; Na -2.09 -2.75 -0.81; O -0.51 3.08 -1.71"}, "cell 2": {"charge_correction_in_that_eV": 0.92, "film's_bonds_changed": {"broken": {"Na–O": 29, "Si–O": 1}, "made": {"Na–O": 30, "Si–O": 1}}, "neighbours_Å": "O 1.99, O 2.00, O 2.02, O 2.06, Na 3.35, Na 3.70", "guest's_Bader_charge_e": 1.35, "cell's_moment_μB": 2.0, "guest's_Hirshfeld_moment_μB": 1.64, "highest_filled_level": {"over_the_film's_valence_edge_eV": 1.85, "share_on_the_guest": 0.7}, "lowest_empty_level": {"over_the_film's_valence_edge_eV": 3.06, "share_on_the_guest": 0.63}, "atoms_within_3.6_Å_of_the_guest_xyz": "O -1.68 0.58 -0.91; O 0.50 1.78 0.76; O -0.21 -1.79 -0.90; O 1.51 -0.84 1.12; Si 1.60 2.64 -0.06; Na -1.41 -2.68 0.83; Si 1.39 -1.59 2.53; Na -2.32 0.33 2.39; Si -0.38 -2.26 -2.46; Na 2.19 -2.56 -0.65; O 1.21 2.76 -1.68; Si -3.23 0.69 -1.25; Na -0.98 1.87 -2.86"}}}, "+3": {"mean_from_its_crystal_eV": {"r²SCAN": 3.08, "r²SCAN+rVV10": 2.91, "PBEsol": 3.31}, "mean_from_the_free_atom_eV": {"r²SCAN": -4.85, "r²SCAN+rVV10": -5.44, "PBEsol": -5.84, "HSE06": -5.4, "DD-PBE0": -6.09}, "r²SCAN_lowest_sites": {"cell 1": {"from_its_crystal_eV": 3.2, "charge_correction_in_that_eV": 2.32, "film's_bonds_changed": {"broken": {"Na–O": 13, "Si–O": 2}, "made": {"Na–O": 14, "Si–O": 1}}, "neighbours_Å": "O 1.71, O 2.01, O 2.02, O 2.15, Si 2.60", "guest's_Bader_charge_e": 2.11, "cell's_moment_μB": 1.0, "guest's_Hirshfeld_moment_μB": 0.8, "highest_filled_level": {"over_the_film's_valence_edge_eV": 0.18, "share_on_the_guest": 0.64}, "lowest_empty_level": {"over_the_film's_valence_edge_eV": 1.86, "share_on_the_guest": 0.53}}, "cell 2": {"from_its_crystal_eV": 2.96, "charge_correction_in_that_eV": 2.08, "film's_bonds_changed": {"broken": {"Na–O": 32, "Si–O": 1}, "made": {"Na–O": 31, "Si–O": 1}}, "neighbours_Å": "O 1.99, O 2.07, O 2.08, O 2.10, O 2.16", "guest's_Bader_charge_e": 1.94, "cell's_moment_μB": 3.0, "guest's_Hirshfeld_moment_μB": 2.32, "highest_filled_level": {"over_the_film's_valence_edge_eV": 1.09, "share_on_the_guest": 0.65}, "atoms_within_3.6_Å_of_the_guest_xyz": "O 1.26 -0.53 1.45; O 0.44 1.91 0.68; O -1.91 0.57 -0.59; O 0.40 0.15 -2.06; O -0.36 -1.93 -0.91; Si 0.02 -1.41 -2.38; Si 1.54 2.85 -0.02; Na -0.88 2.03 -2.40; Si 1.26 -1.48 2.74; Na -1.54 -2.92 0.71; Na 3.35 0.37 0.68; Na -2.57 0.56 2.30"}}}}, "doubts": ["The cells are too small for a higher charge, which may be stabler.", "Some of these results are doubtful; see the notes after them."], "notes_on_the_results": {"doubts": ["At charge +1, the cells' sites rank quite differently in DD-PBE0 than in r²SCAN, so the mean there is probably too high, and its levels unsure.", "At charge +2, the cells' sites rank quite differently in DD-PBE0 than in r²SCAN, so the mean there is probably too high, and its levels unsure.", "At charge +3, the cells' sites rank quite differently in DD-PBE0 than in r²SCAN, so the mean there is probably too high, and its levels unsure."]}, "run_times": ["the guest's starting places, by geometry alone, 2 runs: 7 s each on 4 vCPUs (AMD EPYC 9755).", "relaxations with a learned potential, and not DFT, 16 runs (109 atoms): 4 to 44 s each on one shared H100.", "relaxations at each charge, in r²SCAN at the searches' cutoff, in our DFT code, 2 runs (109 atoms): 255 to 260 s each on one H100.", "relaxations at each charge, in r²SCAN at the searches' cutoff, in our DFT code, 10 runs (109 atoms): 484 to 2,852 s each on 4 vCPUs (AMD EPYC, AMD EPYC 9755, Intel Xeon).", "single points in r²SCAN, then r²SCAN+rVV10, then PBEsol, with the search for lower states, in our DFT code, 10 runs (108 to 109 atoms): 43 to 368 s each on 8 vCPUs (AMD EPYC, AMD EPYC 9755).", "single points in HSE06, then DD-PBE0, with the search for lower states, in our DFT code, 2 runs (108 atoms): 13 to 14 s each on one H200.", "relaxations of the film with the guest taken out, in r²SCAN at the searches' cutoff, in our DFT code, 6 runs (108 atoms): 215 to 771 s each on 4 vCPUs (AMD EPYC, AMD EPYC 9755).", "single points in r²SCAN, with the search for lower states, in our DFT code, 6 runs (108 atoms): 78 to 269 s each on 8 vCPUs (AMD EPYC 9755).", "single points in HSE06, then DD-PBE0, with the search for lower states, in our DFT code, 8 runs (109 atoms): 27 to 50 s each on one H100.", "the free atom in r²SCAN, in our DFT code (1 atoms): 44 s on 8 vCPUs (AMD EPYC).", "the free atom in r²SCAN+rVV10, in our DFT code (1 atoms): 45 s on 8 vCPUs (AMD EPYC).", "the free atom in PBEsol, in our DFT code (1 atoms): 18 s on 8 vCPUs (AMD EPYC).", "the free atom in HSE06, in our DFT code (1 atoms): 46 s on 8 vCPUs (AMD EPYC).", "the free atom in DD-PBE0, in our DFT code (1 atoms): 285 s on 8 vCPUs (Intel Xeon).", "the guest's own crystal, relaxed in r²SCAN, in our DFT code (1 atoms): 10 s on 8 vCPUs (AMD EPYC).", "the guest's own crystal, relaxed in r²SCAN+rVV10, in our DFT code (1 atoms): 9 s on 8 vCPUs (AMD EPYC).", "the guest's own crystal, relaxed in PBEsol, in our DFT code (1 atoms): 8 s on 8 vCPUs (AMD EPYC)."]}